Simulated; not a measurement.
{"formula": "Ga4BiAs3", "space_group": "Amm2", "property": "Bader charges", "method": {"name": "r²SCAN+rVV10, with Bader's analysis of the density", "program": "our DFT code", "known_error": "In our tests on over 100 crystals, our DFT code's and VASP's mean charges of an element differed by 0.01 e in the median, and by about 0.3 e at most, in perchlorates, where our DFT code's match a calculation with all the electrons."}, "notes": ["Sites are numbered by element in the order of the structure's list, and are given only where an element's atoms differ by 0.05 e or more.", "A Bader charge is not an oxidation state: in a salt it's usually smaller, and in an alloy it also counts how the atoms share the space.", "Our own script averages the atoms' charges, and gives any maximum of the density on a bond between two like atoms of a non-metal or metalloid to those atoms.", "Electrons between the atoms, as in an electride, count as an atom's unless the density has a maximum there.", "The values leave out spin–orbit coupling."], "caution": "The crystal's structure or ground state is in some doubt; see the notes after the results.", "structure": {"cell": {"a": 4.104, "b": 8.231, "c": 11.665}, "sites": [["Ga", "2a", 0, 0, 0], ["Ga", "2a", 0, 0, 0.4841], ["Ga", "4e", 0.5, 0.2371, 0.2298], ["Bi", "2b", 0.5, 0, 0.8603], ["As", "2b", 0.5, 0, 0.3599], ["As", "4d", 0, 0.2495, 0.6109]], "relaxed_in": "r²SCAN+rVV10", "starting_structure": "a calculated one from the Alexandria database"}, "values": {"mean_charges_e": {"Ga": 0.64, "Bi": -0.36, "As": -0.73}, "charges_of_unlike_sites_e": {"Ga1": 0.52, "Ga2": 0.75, "Ga3": 0.64}, "mean_basin_volumes_Å3": {"Ga": 18.0, "Bi": 35.5, "As": 29.8}}, "ground_state": {"method": "r²SCAN+rVV10", "program": "our DFT code", "energy_above_hull_meV_per_atom": 61, "magnetic_order": "none"}, "notes_on_the_results": {"notes": ["The remaining notes are on the crystal's structure and ground state.", "The ground state's bands, in r²SCAN+rVV10, touch or overlap only slightly, and that functional can close a real gap."]}, "run_times": {"this_property": ["Our DFT code, r²SCAN+rVV10 single point with Bader charges (8 atoms, 432 k-points): 27 s on 4 vCPUs (AMD EPYC)."]}}